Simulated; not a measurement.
{"formula": "Ba2NiF6", "space_group": "P-3m1", "property": "refractive index and optical absorption", "method": {"name": "r²SCAN+U by independent particles, moved to HSE06's gap, without excitons, local fields, phonons or spin–orbit coupling", "program": "dft", "known_error": "We have no test on magnets, and in our tests on 54 other crystals with direct gaps over 1.2 eV, it missed the refractive index measured below the gap by 3% on average."}, "notes": ["In a magnet one shift for all transitions is crude, and those within an ion's own shell, which colour many such crystals, are missing.", "The onsets share the error of HSE06's gap. In our tests on 44 magnetic insulators of 3d metals, HSE06 missed the measured gap, mostly an edge of absorption, by 0.7 eV on average, and was usually too wide.", "The remaining notes are on the crystal's structure and ground state.", "In our tests on five chlorides and bromides, the gap in r²SCAN with a U was up to 1.5 eV too narrow. We have tested no fluoride, whose gap may be several eV too narrow.", "r²SCAN+U can choose the wrong magnetic order, or give one to a crystal that really has none."], "caution": "Some of these results are doubtful; see the notes after them.", "structure": {"cell": {"a": 5.745, "c": 4.515}, "sites": [["Ba", "2d", "1/3", "2/3", 0.2678], ["Ni", "1a", 0, 0, 0], ["F", "6i", 0.1715, 0.8285, 0.7665]], "relaxed_in": "r²SCAN+U (U = 2.4 eV on Ni)", "starting_structure": "a calculated one from the Alexandria database"}, "values": {"refractive_index_at_long_wavelengths": 1.6, "electronic_permittivity": 2.55, "refractive_index_at_589_nm": 1.61, "refractive_index_at_589_nm_by_polarisation": {"across c": 1.61, "along c": 1.6}, "birefringence_at_long_wavelengths": 0.004, "birefringence_at_589_nm": 0.005, "abbe_number": 84, "onset_of_direct_absorption_at_1_per_μm_eV": 6.71, "onset_above_band_gap_eV": 0.12, "onset_of_direct_absorption_at_10_per_μm_eV": 8.12, "direct_absorption_at_589_nm_per_μm": 0, "efficiency_of_an_ideal_solar_cell_0.5_μm_thick_by_direct_absorption_percent": 0.0}, "ground_state": {"method": "r²SCAN+U", "program": "dft", "energy_above_hull_meV_per_atom": 0, "magnetic_order": "antiferromagnetic", "kind_of_order_is_decided_in_this_method": false}, "notes_on_the_results": {"notes": ["Every transition is moved up by 1.13 eV, which makes the least direct gap 6.60 eV, as in HSE06. That is also its band gap.", "The transition across r²SCAN+U's least direct gap is forbidden or nearly so: its Kane energy 2|p|²/m is under 0.01 eV. No transition at that point up to 3.0 eV higher has a mean Kane energy of 1 eV.", "Some polarisation reaches 1 per μm at 6.70 eV, but from 6.99 to 7.44 eV none does, and only at 7.46 eV do they all. By axis, it is first reached at 6.71 eV across c and 7.45 eV along c. In between, the strongest absorption falls back to 0.00 per μm, at 7.14 eV.", "Up to 14 eV, the mean ε₂, smoothed by 0.1 eV, has peaks of 0.72 at 8.3 eV and 3.2 at 11.8 eV.", "A weaker band lies below the main absorption, and the onset at 1 per μm may be either's.", "The remaining notes are on the crystal's structure and ground state.", "The magnetic order is undecided, since the lowest states are too close to rank with confidence.", "The gap depends on the order: in r²SCAN+U and on the same k-points, another state, with a net moment of 2.0 μB per formula unit, has a gap that is 0.09 eV narrower."]}, "run_times": {"this_property": ["HSE06 single point with band energies (18 atoms, 24 k-points, bands at 4 k-points, spin-polarised): 33 s on 16 vCPUs (AMD EPYC).", "r²SCAN+U single point with independent-particle optics (18 atoms, 192 k-points, 166 bands, k·p interpolation between the k-points, spin-polarised): 52 s on 16 vCPUs (AMD EPYC).", "r²SCAN+U single point with independent-particle optics (18 atoms, 192 k-points, 1 k-point for the optics, 65 empty bands, spin-polarised): 33 s on 16 vCPUs (AMD EPYC).", "Together these used 31 vCPU-minutes."]}}